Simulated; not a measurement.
{"formula": "GaTaO4", "space_group": "P2/c", "property": "core-level shift in X-ray photoemission", "of": {"line": "Ta 4f", "reference": "tantalum, in space group 229"}, "method": {"name": "r²SCAN without spin–orbit coupling, with a core electron taken out of one atom in a supercell of 48 atoms, and the valence electrons relaxed (ΔSCF). Our own script subtracts the reference crystal's result", "program": "VASP 6.6.1, with our DFT code and pydefect 0.10.1 for a charged supercell's images", "known_error": "In our tests on 16 lines of oxides with a gap, 11 shifts were 0.4 to 1.5 eV above the measured ones, by 1.1 on average, and the others, which were Ti's and those of the narrow-gap Bi₂O₂Se, were up to 0.8 below them."}, "notes": ["The hole leaves the supercell charged. The screening part includes a correction of +0.56 eV for its periodic images, with the electrons' permittivity of 4.5 to 4.9 that our DFT code gives in r²SCAN.", "Counted from the valence band's top, as the known error's measurements of such crystals are too, a shift tells as much of that top as of the atom's charge. Counted from the Fermi level, as most spectra are, the line would lie higher by up to that top's real distance from the conduction band. The top is r²SCAN's, whose error differs between kinds of state, so a small shift between two crystals with unlike tops may be the functional's.", "A positive shift is a higher binding energy than the reference's. The initial-state part is from the level's depth in the ground state, and the screening part is positive where the hole is screened less well than in the reference. Satellites, vibrations and surfaces are left out.", "The level's depth is from the crystal's own cell, and the screening part from two runs of the supercell with the same settings, with the hole and without. There the hole's atom is a species of its own, and the others may have softer PAW files.", "The reference was calculated at its measured structure.", "The remaining notes are on the crystal's structure and ground state.", "In a wide-gap oxide of Ti, V, Nb, Ta, Mo or W, the gap in r²SCAN is typically 0 to 15% below the measured edge of absorption, by our tests."], "structure": {"cell": {"a": 4.595, "b": 5.574, "c": 4.966, "beta": 90.53}, "sites": [["Ga", "2e", 0, 0.1617, 0.25], ["Ta", "2f", 0.5, 0.6797, 0.25], ["O", "4g", 0.229, 0.1139, 0.9206], ["O", "4g", 0.2718, 0.386, 0.4194]], "relaxed_in": "r²SCAN", "starting_structure": "a calculated one from the Materials Cloud three-dimensional crystals database, as copied in the data set Massive Atomic Diversity"}, "values": {"binding_energy_from_the_valence_band_top_eV": 23.51, "binding_energy_shift_eV": 1.91, "initial_state_part_eV": 0.03, "screening_part_eV": 1.88, "counted_from": "the valence band's top", "reference_counted_from": "the Fermi level"}, "ground_state": {"method": "r²SCAN", "program": "our DFT code", "energy_above_hull_meV_per_atom": 0, "magnetic_order": "none"}, "run_times": {"this_property": ["Our DFT code, r²SCAN DFPT permittivity and Born charges with their ground state (12 atoms, 72 k-points, further k-points of its own for the field's response): 9 s on 16 vCPUs (AMD EPYC).", "pydefect, image-charge correction: 1 s on 4 vCPUs (AMD EPYC).", "Its runs, timed or not, include those on its reference."]}}